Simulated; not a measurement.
{"formula": "Rh4PdPt5", "space_group": "P4/mmm", "property": "magnetocrystalline anisotropy and orbital moments", "method": {"name": "r²SCAN with spin–orbit coupling, in the projected form, by second variation, summed by tetrahedra", "program": "dft", "known_error": "On 20 ferromagnetic metals in our tests, given their measured structures and orders, it had the measured easy direction for 16 and the anisotropy constant within a factor of two for 10, but another order can reverse its sign. r²SCAN has no unique form for spins that can tilt. On 60 random magnets with small cells, in the DFT code but with smearing, older PAW data and coarser k-meshes, the spin–orbit part in its multicollinear form, which we trust less, differed from the projected form's by a median of 21%, and had the other sign for 6. In the projected form, second variation came within 10% of self-consistent runs for 56 of the 58 of those that had both."}, "notes": ["With so heavy an element, second variation can be a third off a self-consistent result.", "The anisotropy is for 0 K, and includes the dipolar energy. We haven't tested the orbital moments against measurements.", "The remaining notes are on the crystal's structure and ground state.", "The magnetic orders were compared without spin–orbit coupling, which is strong on Rh, and can change which is lowest.", "r²SCAN can give a metal moments that are too large, or that the real one lacks, and can choose the wrong order."], "caution": "The crystal's structure or ground state is in some doubt; see the notes after the results.", "structure": {"cell": {"a": 2.742, "c": 19.541}, "sites": [["Rh", "2g", 0, 0, 0.2018], ["Rh", "2g", 0, 0, 0.3999], ["Pd", "1a", 0, 0, 0], ["Pt", "1d", 0.5, 0.5, 0.5], ["Pt", "2h", 0.5, 0.5, 0.1036], ["Pt", "2h", 0.5, 0.5, 0.3009]], "relaxed_in": "r²SCAN", "starting_structure": "a calculated one from the Alexandria database"}, "values": {"anisotropy_constant_MJ_per_m3": 3.76, "anisotropy_energy_meV_per_magnetic_atom": 0.69, "easy_axis": "c", "direction_is_clear_of_the_k_point_error": true, "spin_magnetisation_T": 0.07, "orbital_moments_μB": {"spins along c": {"Rh1": 0.034, "Rh2": 0.041, "Pd": 0.029, "Pt1": 0.075, "Pt2": 0.074}, "spins along a": {"Rh1": 0.034, "Rh2": 0.036, "Pd": 0.001, "Pt1": 0.076, "Pt2": 0.096}}}, "ground_state": {"method": "r²SCAN", "program": "dft", "energy_above_hull_meV_per_atom": 3, "magnetic_order": "ferrimagnetic", "kind_of_order_is_decided_in_this_method": false}, "notes_on_the_results": {"notes": ["In the calculated order, spins are parallel out to 2.75 Å, and opposed in all of the Rh1–Rh2 pairs at 3.87 Å and in none of the Pt1–Pt1 pairs at 3.88 Å. That leaves out the Pt atoms with smaller moments. An element's sites are numbered as they come in the structure. The real crystal's pattern can be another.", "Spin–orbit coupling is added to the collinear state by second variation. In r²SCAN the spin moments within atomic spheres are Rh1 0.77, Rh2 −0.66, Pd 0.31, Pt1 −0.40, Pt2 0.36 μB. The magnetic atoms are taken to be those of Rh1, Rh2 and Pt1.", "The easy axis is c. Spins at right angles to it, along a, cost 0.69 meV per magnetic atom more, so K = 3.76 MJ/m³, to within about 0.15 from the k-points and how they are summed.", "In meV per magnetic atom, the energy along a less that along c is made of +0.65 from spin–orbit coupling in second variation with smearing, +0.05 from removing the smearing and −0.01 from the dipolar fields between the atoms (without a sample's shape). Half the change in each element's spin–orbit energy is Rh −0.14, Pd −0.04, Pt +0.76. That splits what two elements cause together equally between them, and would add up to the first part if second order were exact.", "Orbital moments are means over a site's atoms, projected on orthogonalised (Löwdin) atomic orbitals, in second variation, and positive where parallel to the atom's spin.", "The anisotropy field 2|K|/M would be 141.6 T and the hardness 32.57, but no field, magnetic hardness or energy product is given as a value where μ₀M is under 0.2 T.", "The dipolar part is summed over the spin density of the run without spin–orbit coupling. It leaves out each atom's field on itself, taking an atom to be all the points that lie nearest to it.", "In its projected form, r²SCAN sees the spin density only along the direction that is being tested, so a tilt of the spins away from that direction has no exchange field.", "The finest k-mesh has 2,592 points. The directions' energies are summed on it by tetrahedra, which have no smearing but converge more slowly with the k-mesh. The density, the spin and orbital moments and the elements' shares have a Gaussian smearing of 0.1 eV. The PAW data and the cutoff, of 627 eV, are the defaults of the DFT code.", "The remaining notes are on the crystal's structure and ground state.", "The magnetic order is undecided, since the lowest states are too close to rank with confidence."]}, "run_times": {"this_property": ["r²SCAN single point (10 atoms, 324 k-points, spin-polarised): 42 s on 4 vCPUs (Intel Xeon).", "NumPy and SciPy, dipolar sum over the spin density: 7 s on 4 vCPUs (Intel Xeon).", "r²SCAN single point with force-theorem magnetic anisotropy, continued from the converged state, 2 runs (10 atoms, 324 k-points, spin-polarised): 2.1 min and 5.7 min (2,592-point k-mesh for the non-self-consistent bands) on 4 vCPUs (Intel Xeon).", "Together these used 35 vCPU-minutes."]}}